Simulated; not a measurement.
{"material": "amorphous Nb₀.₆Hf₀.₄O₂.₃ on GaN", "family": "amorphous insulators on GaN and silicon carbide", "design": {"channel": "GaN", "host": "Nb", "guest": "Hf", "share": 0.4, "nitrogen": 0}, "what": "one periodic stack of amorphous Nb₀.₆Hf₀.₄O₂.₃ and GaN(0001), with two interfaces", "formula": "Ga120Hf12Nb18H18N120O78", "method": "Quenched from the melt with the learned potential PET-MAD, and partly relaxed in r²SCAN with the channel's inner planes held. The barriers use this stack's line-up, HSE06 edges for the channel, and dielectric-dependent PBE0 edges for the vibrating glass. The channel is two mirrored halves, whose backs are capped with hydrogen and face each other across a gap.", "check_against_measurements": {"summary": "Barriers for holes were compared with 18 photoemission values from three groups, mostly of simple oxides on GaN. A change of insulator within one group's values was 0.63 eV off, against 1.03 eV for predicting no change, but among the metal oxides alone it was hardly better than predicting no change. Barriers for electrons failed the same check (1.6 eV off, no better than no change), and oxynitrides, the interface's own dipole and the other properties are unchecked.", "properties": {"barrier for holes": {"bar": "missed, with an error in a change of 0.63 eV, where 0.5 was allowed and predicting no change gives 1.03", "least_change_taken_as_resolved": "0.65 eV"}}, "failed": {"barrier for electrons": "an error in a change of 1.63 eV, against a bar of 0.50 and 1.60 for predicting no change"}}, "known_limit": "Against 12 measured cases on GaN and SiC, ten of this method's conduction edges were within about 0.8 eV, as often high as low. MgO's was about 3 eV too low, and that of an oxide of Al and Ti 1.5 eV too high. So a change in the barrier for electrons between insulators was no better than predicting none.", "caveats": ["By our own rule, a cell is partly crystallised if its cations' strongest Bragg peak is over half a perfect crystal's. Glassy ones have 0.15 to 0.4 of it, and some lie between.", "The hybrid's gaps of these glasses can miss those of real films by about 2 eV either way. Silica's is 9.9 eV against a measured 8.9 (Afanas'ev and Stesmans, 2000), and MgO's barriers on GaN are 2.3 eV for holes and 0.1 for electrons, against a measured 1.2 and 2.8 (Supardan and colleagues, 2019)."], "quench_ps": 13.8, "partly_crystallised": false, "strongest_bragg_peak_of_the_cations": 0.248, "barriers_ev": {"electrons": 0.973, "holes": 1.083}, "r2scan_gap_at_one_k_point_ev": 2.162, "largest_force_left_ev_angstrom": 0.161, "structure_from_learned_potential": {"lattice_angstrom": [[9.567, 5.524, 0.0], [-9.567, 5.524, 0.0], [0.0, 0.0, 47.502]], "sites_fractional": [["Ga", 0.002, 0.5046, 0.5889], ["Ga", 0.1683, 0.8351, 0.5896], ["Ga", 0.0005, 0.001, 0.5902], ["Ga", 0.1689, 0.3349, 0.5895], ["Ga", 0.3372, 0.669, 0.5919], ["Ga", 0.3361, 0.1663, 0.5891], ["Ga", 0.5006, 0.503, 0.591], ["Ga", 0.6669, 0.8329, 0.5912], ["Ga", 0.5003, 0.999, 0.5919], ["Ga", 0.6688, 0.342, 0.5922], ["Ga", 0.8402, 0.6723, 0.5896], ["Ga", 0.8304, 0.167, 0.5883], ["N", 0.1711, 0.6683, 0.5772], ["N", 0.3351, 0.9991, 0.5767], ["N", 0.169, 0.1691, 0.5774], ["N", 0.3349, 0.5022, 0.5779], ["N", 0.5002, 0.8325, 0.5769], ["N", 0.5012, 0.3373, 0.5775], ["N", 0.6688, 0.6665, 0.5773], ["N", 0.8328, 0.0008, 0.5772], ["N", 0.6641, 0.172, 0.5782], ["N", 0.8358, 0.5028, 0.5768], ["N", 0.0041, 0.8367, 0.5761], ["N", 0.002, 0.3356, 0.5767], ["Ga", 0.168, 0.6671, 0.536], ["Ga", 0.3339, 0.9994, 0.5359], ["Ga", 0.1669, 0.1667, 0.5359], ["Ga", 0.3341, 0.501, 0.5362], ["Ga", 0.4999, 0.8331, 0.5363], ["Ga", 0.5008, 0.3344, 0.5362], ["Ga", 0.6668, 0.6667, 0.5362], ["Ga", 0.8328, 0.9993, 0.536], ["Ga", 0.6652, 0.1674, 0.5365], ["Ga", 0.8332, 0.5, 0.5358], ["Ga", 0.0006, 0.8336, 0.5355], ["Ga", 0.0005, 0.3339, 0.5356], ["N", 0.0, 0.5, 0.5225], ["N", 0.1667, 0.8333, 0.5225], ["N", 0.0, 0.0, 0.5225], ["N", 0.1667, 0.3333, 0.5225], ["N", 0.3333, 0.6667, 0.5225], ["N", 0.3333, 0.1667, 0.5225], ["N", 0.5, 0.5, 0.5225], ["N", 0.6667, 0.8333, 0.5225], ["N", 0.5, 0.0, 0.5225], ["N", 0.6667, 0.3333, 0.5225], ["N", 0.8333, 0.6667, 0.5225], ["N", 0.8333, 0.1667, 0.5225], ["Ga", 0.0, 0.5, 0.4813], ["Ga", 0.1667, 0.8333, 0.4813], ["Ga", 0.0, 0.0, 0.4813], ["Ga", 0.1667, 0.3333, 0.4813], ["Ga", 0.3333, 0.6667, 0.4813], ["Ga", 0.3333, 0.1667, 0.4813], ["Ga", 0.5, 0.5, 0.4813], ["Ga", 0.6667, 0.8333, 0.4813], ["Ga", 0.5, 0.0, 0.4813], ["Ga", 0.6667, 0.3333, 0.4813], ["Ga", 0.8333, 0.6667, 0.4813], ["Ga", 0.8333, 0.1667, 0.4813], ["N", 0.1667, 0.6667, 0.4678], ["N", 0.3333, 1.0, 0.4678], ["N", 0.1667, 0.1667, 0.4678], ["N", 0.3333, 0.5, 0.4678], ["N", 0.5, 0.8333, 0.4678], ["N", 0.5, 0.3333, 0.4678], ["N", 0.6667, 0.6667, 0.4678], ["N", 0.8333, 1.0, 0.4678], ["N", 0.6667, 0.1667, 0.4678], ["N", 0.8333, 0.5, 0.4678], ["N", 0.0, 0.8333, 0.4678], ["N", 1.0, 0.3333, 0.4678], ["Ga", 0.1667, 0.6667, 0.4266], ["Ga", 0.3333, 1.0, 0.4266], ["Ga", 0.1667, 0.1667, 0.4266], ["Ga", 0.3333, 0.5, 0.4266], ["Ga", 0.5, 0.8333, 0.4266], ["Ga", 0.5, 0.3333, 0.4266], ["Ga", 0.6667, 0.6667, 0.4266], ["Ga", 0.8333, 1.0, 0.4266], ["Ga", 0.6667, 0.1667, 0.4266], ["Ga", 0.8333, 0.5, 0.4266], ["Ga", 0.0, 0.8333, 0.4266], ["Ga", 1.0, 0.3333, 0.4266], ["N", 0.0, 0.5, 0.4132], ["N", 0.1667, 0.8333, 0.4132], ["N", 0.0, 0.0, 0.4132], ["N", 0.1667, 0.3333, 0.4132], ["N", 0.3333, 0.6667, 0.4132], ["N", 0.3333, 0.1667, 0.4132], ["N", 0.5, 0.5, 0.4132], ["N", 0.6667, 0.8333, 0.4132], ["N", 0.5, 0.0, 0.4132], ["N", 0.6667, 0.3333, 0.4132], ["N", 0.8333, 0.6667, 0.4132], ["N", 0.8333, 0.1667, 0.4132], ["Ga", 0.0, 0.5, 0.372], ["Ga", 0.1667, 0.8333, 0.372], ["Ga", 0.0, 0.0, 0.372], ["Ga", 0.1667, 0.3333, 0.372], ["Ga", 0.3333, 0.6667, 0.372], ["Ga", 0.3333, 0.1667, 0.372], ["Ga", 0.5, 0.5, 0.372], ["Ga", 0.6667, 0.8333, 0.372], ["Ga", 0.5, 0.0, 0.372], ["Ga", 0.6667, 0.3333, 0.372], ["Ga", 0.8333, 0.6667, 0.372], ["Ga", 0.8333, 0.1667, 0.372], ["N", 0.1667, 0.6667, 0.3585], ["N", 0.3333, 1.0, 0.3585], ["N", 0.1667, 0.1667, 0.3585], ["N", 0.3333, 0.5, 0.3585], ["N", 0.5, 0.8333, 0.3585], ["N", 0.5, 0.3333, 0.3585], ["N", 0.6667, 0.6667, 0.3585], ["N", 0.8333, 1.0, 0.3585], ["N", 0.6667, 0.1667, 0.3585], ["N", 0.8333, 0.5, 0.3585], ["N", 0.0, 0.8333, 0.3585], ["N", 1.0, 0.3333, 0.3585], ["H", 0.3333, 1.0, 0.337], ["H", 0.1667, 0.1667, 0.337], ["H", 0.3333, 0.5, 0.337], ["H", 0.5, 0.8333, 0.337], ["H", 0.6667, 0.6667, 0.337], ["H", 0.6667, 0.1667, 0.337], ["H", 0.8333, 0.5, 0.337], ["H", 0.0, 0.8333, 0.337], ["H", 1.0, 0.3333, 0.337], ["Ga", 0.0011, 0.5011, 0.0009], ["Ga", 0.1642, 0.8346, 0.001], ["Ga", 0.0029, 0.0039, 0.9986], ["Ga", 0.1636, 0.3351, 0.9997], ["Ga", 0.3341, 0.6713, 0.0008], ["Ga", 0.3345, 0.173, 0.9995], ["Ga", 0.5005, 0.5044, 0.0021], ["Ga", 0.6655, 0.8326, 0.9985], ["Ga", 0.5024, 0.0024, 0.9991], ["Ga", 0.6654, 0.3327, 0.0003], ["Ga", 0.8289, 0.6669, 0.001], ["Ga", 0.833, 0.1705, 0.9987], ["N", 0.1661, 0.6693, 0.0142], ["N", 0.3338, 0.0031, 0.0119], ["N", 0.1663, 0.169, 0.0133], ["N", 0.3295, 0.5019, 0.0133], ["N", 0.501, 0.8364, 0.0137], ["N", 0.5005, 0.3349, 0.0144], ["N", 0.6668, 0.6713, 0.0148], ["N", 0.8347, 0.0028, 0.0114], ["N", 0.6668, 0.1672, 0.0137], ["N", 0.8331, 0.5005, 0.013], ["N", 0.9987, 0.8365, 0.0136], ["N", 0.998, 0.334, 0.014], ["Ga", 0.1667, 0.6669, 0.0549], ["Ga", 0.3341, 0.0008, 0.0539], ["Ga", 0.1665, 0.1667, 0.0543], ["Ga", 0.3324, 0.5, 0.0546], ["Ga", 0.5007, 0.8341, 0.0544], ["Ga", 0.5001, 0.3331, 0.0549], ["Ga", 0.6669, 0.6679, 0.0551], ["Ga", 0.8336, 0.0004, 0.0535], ["Ga", 0.6669, 0.1666, 0.0544], ["Ga", 0.8332, 0.4998, 0.0545], ["Ga", 0.9998, 0.8342, 0.0546], ["Ga", 0.9996, 0.3329, 0.0547], ["N", 0.0, 0.5, 0.0681], ["N", 0.1667, 0.8333, 0.0681], ["N", 0.0, 0.0, 0.0681], ["N", 0.1667, 0.3333, 0.0681], ["N", 0.3333, 0.6667, 0.0681], ["N", 0.3333, 0.1667, 0.0681], ["N", 0.5, 0.5, 0.0681], ["N", 0.6667, 0.8333, 0.0681], ["N", 0.5, 0.0, 0.0681], ["N", 0.6667, 0.3333, 0.0681], ["N", 0.8333, 0.6667, 0.0681], ["N", 0.8333, 0.1667, 0.0681], ["Ga", 0.0, 0.5, 0.1094], ["Ga", 0.1667, 0.8333, 0.1094], ["Ga", 0.0, 0.0, 0.1094], ["Ga", 0.1667, 0.3333, 0.1094], ["Ga", 0.3333, 0.6667, 0.1094], ["Ga", 0.3333, 0.1667, 0.1094], ["Ga", 0.5, 0.5, 0.1094], ["Ga", 0.6667, 0.8333, 0.1094], ["Ga", 0.5, 0.0, 0.1094], ["Ga", 0.6667, 0.3333, 0.1094], ["Ga", 0.8333, 0.6667, 0.1094], ["Ga", 0.8333, 0.1667, 0.1094], ["N", 0.1667, 0.6667, 0.1228], ["N", 0.3333, 1.0, 0.1228], ["N", 0.1667, 0.1667, 0.1228], ["N", 0.3333, 0.5, 0.1228], ["N", 0.5, 0.8333, 0.1228], ["N", 0.5, 0.3333, 0.1228], ["N", 0.6667, 0.6667, 0.1228], ["N", 0.8333, 1.0, 0.1228], ["N", 0.6667, 0.1667, 0.1228], ["N", 0.8333, 0.5, 0.1228], ["N", 0.0, 0.8333, 0.1228], ["N", 1.0, 0.3333, 0.1228], ["Ga", 0.1667, 0.6667, 0.164], ["Ga", 0.3333, 1.0, 0.164], ["Ga", 0.1667, 0.1667, 0.164], ["Ga", 0.3333, 0.5, 0.164], ["Ga", 0.5, 0.8333, 0.164], ["Ga", 0.5, 0.3333, 0.164], ["Ga", 0.6667, 0.6667, 0.164], ["Ga", 0.8333, 1.0, 0.164], ["Ga", 0.6667, 0.1667, 0.164], ["Ga", 0.8333, 0.5, 0.164], ["Ga", 0.0, 0.8333, 0.164], ["Ga", 1.0, 0.3333, 0.164], ["N", 0.0, 0.5, 0.1775], ["N", 0.1667, 0.8333, 0.1775], ["N", 0.0, 0.0, 0.1775], ["N", 0.1667, 0.3333, 0.1775], ["N", 0.3333, 0.6667, 0.1775], ["N", 0.3333, 0.1667, 0.1775], ["N", 0.5, 0.5, 0.1775], ["N", 0.6667, 0.8333, 0.1775], ["N", 0.5, 0.0, 0.1775], ["N", 0.6667, 0.3333, 0.1775], ["N", 0.8333, 0.6667, 0.1775], ["N", 0.8333, 0.1667, 0.1775], ["Ga", 0.0, 0.5, 0.2187], ["Ga", 0.1667, 0.8333, 0.2187], ["Ga", 0.0, 0.0, 0.2187], ["Ga", 0.1667, 0.3333, 0.2187], ["Ga", 0.3333, 0.6667, 0.2187], ["Ga", 0.3333, 0.1667, 0.2187], ["Ga", 0.5, 0.5, 0.2187], ["Ga", 0.6667, 0.8333, 0.2187], ["Ga", 0.5, 0.0, 0.2187], ["Ga", 0.6667, 0.3333, 0.2187], ["Ga", 0.8333, 0.6667, 0.2187], ["Ga", 0.8333, 0.1667, 0.2187], ["N", 0.1667, 0.6667, 0.2322], ["N", 0.3333, 1.0, 0.2322], ["N", 0.1667, 0.1667, 0.2322], ["N", 0.3333, 0.5, 0.2322], ["N", 0.5, 0.8333, 0.2322], ["N", 0.5, 0.3333, 0.2322], ["N", 0.6667, 0.6667, 0.2322], ["N", 0.8333, 1.0, 0.2322], ["N", 0.6667, 0.1667, 0.2322], ["N", 0.8333, 0.5, 0.2322], ["N", 0.0, 0.8333, 0.2322], ["N", 1.0, 0.3333, 0.2322], ["H", 0.3333, 1.0, 0.2537], ["H", 0.1667, 0.1667, 0.2537], ["H", 0.3333, 0.5, 0.2537], ["H", 0.5, 0.8333, 0.2537], ["H", 0.6667, 0.6667, 0.2537], ["H", 0.6667, 0.1667, 0.2537], ["H", 0.8333, 0.5, 0.2537], ["H", 0.0, 0.8333, 0.2537], ["H", 1.0, 0.3333, 0.2537], ["O", 0.6256, 0.9627, 0.8346], ["O", 0.3413, 0.7468, 0.8402], ["Nb", 0.8319, 0.0336, 0.7048], ["O", 0.8257, 0.6768, 0.9629], ["Nb", 0.243, 0.8372, 0.7673], ["O", 0.6051, 0.4382, 0.8087], ["O", 0.334, 0.2064, 0.9612], ["O", 0.33, 0.6584, 0.6327], ["O", 0.1166, 0.7571, 0.7369], ["O", 0.0407, 0.4917, 0.7315], ["O", 0.0324, 0.2198, 0.9133], ["Nb", 0.5034, 0.4944, 0.7812], ["O", 0.5989, 0.2983, 0.7429], ["O", 0.0202, 0.8352, 0.8482], ["Nb", 0.166, 0.6754, 0.9389], ["O", 0.6996, 0.1451, 0.7255], ["O", 0.8315, 0.4261, 0.6974], ["O", 0.0124, 0.5066, 0.6291], ["O", 0.3642, 0.1537, 0.6268], ["Nb", 0.5668, 0.0894, 0.8331], ["O", 0.1296, 0.5183, 0.9132], ["O", 0.8506, 0.2015, 0.6268], ["Hf", 0.5893, 0.102, 0.7636], ["O", 0.4681, 0.686, 0.9026], ["O", 0.505, 0.9735, 0.6292], ["O", 0.3317, 0.3666, 0.7795], ["Hf", 0.3367, 0.4933, 0.6657], ["O", 0.3136, 0.7899, 0.9138], ["O", 0.0351, 0.6965, 0.6786], ["Hf", 0.5137, 0.8372, 0.9355], ["O", 0.262, 0.4253, 0.7079], ["Hf", 0.5179, 0.3755, 0.9405], ["Nb", 0.4556, 0.5125, 0.8893], ["Hf", 0.5398, 0.858, 0.6548], ["O", 0.8325, 0.6452, 0.7253], ["O", 0.5209, 0.2037, 0.9136], ["Nb", 0.1916, 0.6998, 0.6548], ["O", 0.784, 0.7254, 0.6739], ["Nb", 0.6539, 0.1703, 0.9324], ["O", 0.8105, 0.5435, 0.8595], ["Nb", 0.9915, 0.3357, 0.9333], ["O", 0.6036, 0.2538, 0.8553], ["Nb", 0.6573, 0.2778, 0.7092], ["O", 0.0301, 0.0041, 0.9584], ["O", 0.1276, 0.3092, 0.9614], ["Hf", 0.6579, 0.6614, 0.7097], ["O", 0.4128, 0.9949, 0.8665], ["O", 0.0072, 0.9891, 0.6278], ["O", 0.6566, 0.1974, 0.8007], ["O", 0.3867, 0.0084, 0.7536], ["Nb", 0.6736, 0.5496, 0.6489], ["Hf", 0.2835, 0.6581, 0.8784], ["O", 0.5619, 0.5576, 0.7442], ["O", 0.1607, 0.809, 0.6288], ["Nb", 0.9529, 0.711, 0.8764], ["O", 0.1428, 0.8324, 0.7986], ["O", 0.3163, 0.7288, 0.7775], ["O", 0.3437, 0.3585, 0.9171], ["O", 0.6919, 0.0003, 0.6787], ["O", 0.3331, 0.7066, 0.9621], ["O", 0.6431, 0.3124, 0.9615], ["Nb", 0.3411, 0.1502, 0.6646], ["O", 0.6787, 0.4041, 0.6298], ["O", 0.8329, 0.2053, 0.9602], ["O", 0.6465, 0.83, 0.9605], ["O", 0.6489, 0.814, 0.629], ["O", 0.8515, 0.6857, 0.6285], ["Nb", 0.9694, 0.6126, 0.7145], ["O", 0.1286, 0.705, 0.8674], ["O", 0.0256, 0.6935, 0.9163], ["O", 0.6132, 0.4743, 0.6849], ["O", 0.1829, 0.9884, 0.6738], ["Hf", 0.1764, 0.1851, 0.9347], ["O", 0.2547, 0.0678, 0.847], ["O", 0.0355, 0.5058, 0.962], ["O", 0.5264, 0.0101, 0.9601], ["Hf", 0.2251, 0.8722, 0.8384], ["O", 0.9794, 0.1894, 0.73], ["Hf", 0.9633, 0.8126, 0.9394], ["O", 0.5045, 0.1762, 0.6842], ["O", 0.2911, 0.4889, 0.8702], ["O", 0.5122, 0.5099, 0.9647], ["O", 0.3181, 0.302, 0.6695], ["O", 0.5773, 0.5787, 0.8565], ["Nb", 0.0778, 0.3651, 0.7132], ["O", 0.4072, 0.9722, 0.8106], ["O", 0.8272, 0.3093, 0.9147], ["O", 0.4989, 0.5144, 0.6319], ["Nb", 0.6216, 0.4384, 0.8473], ["O", 0.341, 0.813, 0.6754], ["O", 0.4338, 0.3292, 0.8673], ["Nb", 0.3659, 0.1358, 0.8786], ["O", 0.5154, 0.6486, 0.8002], ["O", 0.1333, 0.8074, 0.9619], ["Hf", 0.9805, 0.8638, 0.6578], ["O", 0.1626, 0.3506, 0.6302], ["O", 0.2217, 0.0726, 0.9054], ["Hf", 0.4816, 0.8038, 0.8063], ["O", 0.8865, 0.8012, 0.9005], ["O", 0.5021, 0.6606, 0.6817], ["O", 0.7365, 0.863, 0.7229], ["O", 0.6292, 0.0146, 0.9128], ["O", 0.1531, 0.5103, 0.6731], ["O", 0.593, 0.9379, 0.7754], ["Nb", 0.9996, 0.3413, 0.6449], ["O", 0.9523, 0.2591, 0.6815], ["O", 0.6078, 0.5079, 0.9088], ["O", 0.9461, 0.9943, 0.6846]]}, "structure_after_r2scan": {"lattice_angstrom": [[9.567, 5.524, 0.0], [-9.567, 5.524, 0.0], [0.0, 0.0, 47.502]], "sites_fractional": [["Ga", 0.0007, 0.5013, 0.5891], ["Ga", 0.1671, 0.8314, 0.5898], ["Ga", 0.9987, 0.9972, 0.5904], ["Ga", 0.1676, 0.3318, 0.5897], ["Ga", 0.3351, 0.6656, 0.5924], ["Ga", 0.3348, 0.1629, 0.5892], ["Ga", 0.5001, 0.5001, 0.5914], ["Ga", 0.6651, 0.8299, 0.5914], ["Ga", 0.4984, 0.9956, 0.5921], ["Ga", 0.6678, 0.3378, 0.5921], ["Ga", 0.8379, 0.6687, 0.5899], ["Ga", 0.8293, 0.1637, 0.5881], ["N", 0.1698, 0.6649, 0.5771], ["N", 0.3336, 0.996, 0.5767], ["N", 0.1675, 0.1659, 0.5776], ["N", 0.3342, 0.4993, 0.5781], ["N", 0.4984, 0.8294, 0.5771], ["N", 0.5003, 0.3343, 0.5776], ["N", 0.6674, 0.6639, 0.5774], ["N", 0.8315, 0.9977, 0.5771], ["N", 0.6629, 0.1683, 0.5781], ["N", 0.8346, 0.4998, 0.5769], ["N", 0.0026, 0.833, 0.5762], ["N", 0.0013, 0.333, 0.5766], ["Ga", 0.1679, 0.6668, 0.5361], ["Ga", 0.3337, 0.9989, 0.5359], ["Ga", 0.1666, 0.1664, 0.5361], ["Ga", 0.3341, 0.5008, 0.5364], ["Ga", 0.4996, 0.8327, 0.5365], ["Ga", 0.5006, 0.3341, 0.5363], ["Ga", 0.6667, 0.6665, 0.5363], ["Ga", 0.8326, 0.9987, 0.536], ["Ga", 0.6649, 0.1668, 0.5365], ["Ga", 0.8331, 0.4999, 0.5359], ["Ga", 0.0004, 0.833, 0.5357], ["Ga", 0.0005, 0.3336, 0.5356], ["N", 0.0, 0.5, 0.5225], ["N", 0.1667, 0.8333, 0.5225], ["N", 0.0, 0.0, 0.5225], ["N", 0.1667, 0.3333, 0.5225], ["N", 0.3333, 0.6667, 0.5225], ["N", 0.3333, 0.1667, 0.5225], ["N", 0.5, 0.5, 0.5225], ["N", 0.6667, 0.8333, 0.5225], ["N", 0.5, 0.0, 0.5225], ["N", 0.6667, 0.3333, 0.5225], ["N", 0.8333, 0.6667, 0.5225], ["N", 0.8333, 0.1667, 0.5225], ["Ga", 0.0, 0.5, 0.4813], ["Ga", 0.1667, 0.8333, 0.4813], ["Ga", 0.0, 0.0, 0.4813], ["Ga", 0.1667, 0.3333, 0.4813], ["Ga", 0.3333, 0.6667, 0.4813], ["Ga", 0.3333, 0.1667, 0.4813], ["Ga", 0.5, 0.5, 0.4813], ["Ga", 0.6667, 0.8333, 0.4813], ["Ga", 0.5, 0.0, 0.4813], ["Ga", 0.6667, 0.3333, 0.4813], ["Ga", 0.8333, 0.6667, 0.4813], ["Ga", 0.8333, 0.1667, 0.4813], ["N", 0.1667, 0.6667, 0.4678], ["N", 0.3333, 1.0, 0.4678], ["N", 0.1667, 0.1667, 0.4678], ["N", 0.3333, 0.5, 0.4678], ["N", 0.5, 0.8333, 0.4678], ["N", 0.5, 0.3333, 0.4678], ["N", 0.6667, 0.6667, 0.4678], ["N", 0.8333, 1.0, 0.4678], ["N", 0.6667, 0.1667, 0.4678], ["N", 0.8333, 0.5, 0.4678], ["N", 0.0, 0.8333, 0.4678], ["N", 1.0, 0.3333, 0.4678], ["Ga", 0.1667, 0.6667, 0.4266], ["Ga", 0.3333, 1.0, 0.4266], ["Ga", 0.1667, 0.1667, 0.4266], ["Ga", 0.3333, 0.5, 0.4266], ["Ga", 0.5, 0.8333, 0.4266], ["Ga", 0.5, 0.3333, 0.4266], ["Ga", 0.6667, 0.6667, 0.4266], ["Ga", 0.8333, 1.0, 0.4266], ["Ga", 0.6667, 0.1667, 0.4266], ["Ga", 0.8333, 0.5, 0.4266], ["Ga", 0.0, 0.8333, 0.4266], ["Ga", 1.0, 0.3333, 0.4266], ["N", 0.0, 0.5, 0.4132], ["N", 0.1667, 0.8333, 0.4132], ["N", 0.0, 0.0, 0.4132], ["N", 0.1667, 0.3333, 0.4132], ["N", 0.3333, 0.6667, 0.4132], ["N", 0.3333, 0.1667, 0.4132], ["N", 0.5, 0.5, 0.4132], ["N", 0.6667, 0.8333, 0.4132], ["N", 0.5, 0.0, 0.4132], ["N", 0.6667, 0.3333, 0.4132], ["N", 0.8333, 0.6667, 0.4132], ["N", 0.8333, 0.1667, 0.4132], ["Ga", 0.0, 0.5, 0.372], ["Ga", 0.1667, 0.8333, 0.372], ["Ga", 0.0, 0.0, 0.372], ["Ga", 0.1667, 0.3333, 0.372], ["Ga", 0.3333, 0.6667, 0.372], ["Ga", 0.3333, 0.1667, 0.372], ["Ga", 0.5, 0.5, 0.372], ["Ga", 0.6667, 0.8333, 0.372], ["Ga", 0.5, 0.0, 0.372], ["Ga", 0.6667, 0.3333, 0.372], ["Ga", 0.8333, 0.6667, 0.372], ["Ga", 0.8333, 0.1667, 0.372], ["N", 0.1667, 0.6667, 0.3585], ["N", 0.3333, 1.0, 0.3585], ["N", 0.1667, 0.1667, 0.3585], ["N", 0.3333, 0.5, 0.3585], ["N", 0.5, 0.8333, 0.3585], ["N", 0.5, 0.3333, 0.3585], ["N", 0.6667, 0.6667, 0.3585], ["N", 0.8333, 1.0, 0.3585], ["N", 0.6667, 0.1667, 0.3585], ["N", 0.8333, 0.5, 0.3585], ["N", 0.0, 0.8333, 0.3585], ["N", 1.0, 0.3333, 0.3585], ["H", 0.3333, 1.0, 0.337], ["H", 0.1667, 0.1667, 0.337], ["H", 0.3333, 0.5, 0.337], ["H", 0.5, 0.8333, 0.337], ["H", 0.6667, 0.6667, 0.337], ["H", 0.6667, 0.1667, 0.337], ["H", 0.8333, 0.5, 0.337], ["H", 0.0, 0.8333, 0.337], ["H", 1.0, 0.3333, 0.337], ["Ga", 0.0014, 0.5003, 0.0009], ["Ga", 0.1645, 0.8337, 0.001], ["Ga", 0.0032, 0.0029, 0.9986], ["Ga", 0.1636, 0.3339, 0.9998], ["Ga", 0.3344, 0.6707, 0.001], ["Ga", 0.3349, 0.1725, 0.9996], ["Ga", 0.5011, 0.5036, 0.0019], ["Ga", 0.6654, 0.832, 0.9986], ["Ga", 0.5027, 0.0017, 0.999], ["Ga", 0.6655, 0.3318, 0.0003], ["Ga", 0.8288, 0.6662, 0.001], ["Ga", 0.8333, 0.1699, 0.9988], ["N", 0.1664, 0.6684, 0.0142], ["N", 0.3342, 0.0026, 0.0119], ["N", 0.1664, 0.1682, 0.0133], ["N", 0.3301, 0.5012, 0.0131], ["N", 0.5013, 0.8361, 0.0137], ["N", 0.5012, 0.3343, 0.0144], ["N", 0.6671, 0.6707, 0.0147], ["N", 0.8351, 0.0022, 0.0113], ["N", 0.6671, 0.1666, 0.0136], ["N", 0.8334, 0.4998, 0.0129], ["N", 0.9991, 0.8358, 0.0136], ["N", 0.9984, 0.3334, 0.014], ["Ga", 0.1667, 0.6668, 0.0549], ["Ga", 0.3342, 0.0008, 0.0539], ["Ga", 0.1665, 0.1667, 0.0543], ["Ga", 0.3324, 0.4999, 0.0545], ["Ga", 0.5007, 0.8341, 0.0544], ["Ga", 0.5002, 0.3331, 0.0548], ["Ga", 0.6669, 0.6679, 0.055], ["Ga", 0.8336, 0.0003, 0.0535], ["Ga", 0.6669, 0.1665, 0.0544], ["Ga", 0.8331, 0.4997, 0.0544], ["Ga", 0.9997, 0.8341, 0.0545], ["Ga", 0.9996, 0.3328, 0.0547], ["N", 0.0, 0.5, 0.0681], ["N", 0.1667, 0.8333, 0.0681], ["N", 0.0, 0.0, 0.0681], ["N", 0.1667, 0.3333, 0.0681], ["N", 0.3333, 0.6667, 0.0681], ["N", 0.3333, 0.1667, 0.0681], ["N", 0.5, 0.5, 0.0681], ["N", 0.6667, 0.8333, 0.0681], ["N", 0.5, 0.0, 0.0681], ["N", 0.6667, 0.3333, 0.0681], ["N", 0.8333, 0.6667, 0.0681], ["N", 0.8333, 0.1667, 0.0681], ["Ga", 0.0, 0.5, 0.1094], ["Ga", 0.1667, 0.8333, 0.1094], ["Ga", 0.0, 0.0, 0.1094], ["Ga", 0.1667, 0.3333, 0.1094], ["Ga", 0.3333, 0.6667, 0.1094], ["Ga", 0.3333, 0.1667, 0.1094], ["Ga", 0.5, 0.5, 0.1094], ["Ga", 0.6667, 0.8333, 0.1094], ["Ga", 0.5, 0.0, 0.1094], ["Ga", 0.6667, 0.3333, 0.1094], ["Ga", 0.8333, 0.6667, 0.1094], ["Ga", 0.8333, 0.1667, 0.1094], ["N", 0.1667, 0.6667, 0.1228], ["N", 0.3333, 1.0, 0.1228], ["N", 0.1667, 0.1667, 0.1228], ["N", 0.3333, 0.5, 0.1228], ["N", 0.5, 0.8333, 0.1228], ["N", 0.5, 0.3333, 0.1228], ["N", 0.6667, 0.6667, 0.1228], ["N", 0.8333, 1.0, 0.1228], ["N", 0.6667, 0.1667, 0.1228], ["N", 0.8333, 0.5, 0.1228], ["N", 0.0, 0.8333, 0.1228], ["N", 1.0, 0.3333, 0.1228], ["Ga", 0.1667, 0.6667, 0.164], ["Ga", 0.3333, 1.0, 0.164], ["Ga", 0.1667, 0.1667, 0.164], ["Ga", 0.3333, 0.5, 0.164], ["Ga", 0.5, 0.8333, 0.164], ["Ga", 0.5, 0.3333, 0.164], ["Ga", 0.6667, 0.6667, 0.164], ["Ga", 0.8333, 1.0, 0.164], ["Ga", 0.6667, 0.1667, 0.164], ["Ga", 0.8333, 0.5, 0.164], ["Ga", 0.0, 0.8333, 0.164], ["Ga", 1.0, 0.3333, 0.164], ["N", 0.0, 0.5, 0.1775], ["N", 0.1667, 0.8333, 0.1775], ["N", 0.0, 0.0, 0.1775], ["N", 0.1667, 0.3333, 0.1775], ["N", 0.3333, 0.6667, 0.1775], ["N", 0.3333, 0.1667, 0.1775], ["N", 0.5, 0.5, 0.1775], ["N", 0.6667, 0.8333, 0.1775], ["N", 0.5, 0.0, 0.1775], ["N", 0.6667, 0.3333, 0.1775], ["N", 0.8333, 0.6667, 0.1775], ["N", 0.8333, 0.1667, 0.1775], ["Ga", 0.0, 0.5, 0.2187], ["Ga", 0.1667, 0.8333, 0.2187], ["Ga", 0.0, 0.0, 0.2187], ["Ga", 0.1667, 0.3333, 0.2187], ["Ga", 0.3333, 0.6667, 0.2187], ["Ga", 0.3333, 0.1667, 0.2187], ["Ga", 0.5, 0.5, 0.2187], ["Ga", 0.6667, 0.8333, 0.2187], ["Ga", 0.5, 0.0, 0.2187], ["Ga", 0.6667, 0.3333, 0.2187], ["Ga", 0.8333, 0.6667, 0.2187], ["Ga", 0.8333, 0.1667, 0.2187], ["N", 0.1667, 0.6667, 0.2322], ["N", 0.3333, 1.0, 0.2322], ["N", 0.1667, 0.1667, 0.2322], ["N", 0.3333, 0.5, 0.2322], ["N", 0.5, 0.8333, 0.2322], ["N", 0.5, 0.3333, 0.2322], ["N", 0.6667, 0.6667, 0.2322], ["N", 0.8333, 1.0, 0.2322], ["N", 0.6667, 0.1667, 0.2322], ["N", 0.8333, 0.5, 0.2322], ["N", 0.0, 0.8333, 0.2322], ["N", 1.0, 0.3333, 0.2322], ["H", 0.3333, 1.0, 0.2537], ["H", 0.1667, 0.1667, 0.2537], ["H", 0.3333, 0.5, 0.2537], ["H", 0.5, 0.8333, 0.2537], ["H", 0.6667, 0.6667, 0.2537], ["H", 0.6667, 0.1667, 0.2537], ["H", 0.8333, 0.5, 0.2537], ["H", 0.0, 0.8333, 0.2537], ["H", 1.0, 0.3333, 0.2537], ["O", 0.62, 0.9533, 0.8333], ["O", 0.3364, 0.7381, 0.8399], ["Nb", 0.8173, 0.0209, 0.7055], ["O", 0.8268, 0.6748, 0.9628], ["Nb", 0.2347, 0.8284, 0.7682], ["O", 0.6011, 0.431, 0.8082], ["O", 0.3343, 0.2041, 0.9613], ["O", 0.3254, 0.6512, 0.6327], ["O", 0.105, 0.7458, 0.7381], ["O", 0.0351, 0.4826, 0.7319], ["O", 0.0327, 0.2158, 0.9134], ["Nb", 0.4945, 0.4818, 0.7814], ["O", 0.59, 0.2911, 0.7422], ["O", 0.0188, 0.8305, 0.8496], ["Nb", 0.1663, 0.6719, 0.9392], ["O", 0.6905, 0.1375, 0.7248], ["O", 0.8282, 0.4151, 0.698], ["O", 0.01, 0.4995, 0.629], ["O", 0.3557, 0.1444, 0.6267], ["Nb", 0.5606, 0.0794, 0.8325], ["O", 0.1308, 0.5144, 0.9135], ["O", 0.8477, 0.1935, 0.6266], ["Hf", 0.5805, 0.0913, 0.763], ["O", 0.469, 0.6825, 0.9026], ["O", 0.4982, 0.9675, 0.6295], ["O", 0.3242, 0.3506, 0.781], ["Hf", 0.3275, 0.4802, 0.6666], ["O", 0.3132, 0.7861, 0.9136], ["O", 0.0284, 0.6854, 0.6791], ["Hf", 0.5132, 0.8341, 0.9355], ["O", 0.2499, 0.41, 0.708], ["Hf", 0.5186, 0.3715, 0.9404], ["Nb", 0.4563, 0.5086, 0.8893], ["Hf", 0.5293, 0.8479, 0.6546], ["O", 0.822, 0.63, 0.7263], ["O", 0.5214, 0.1979, 0.9134], ["Nb", 0.1815, 0.689, 0.6553], ["O", 0.7761, 0.7078, 0.6746], ["Nb", 0.6555, 0.1668, 0.9325], ["O", 0.8072, 0.5366, 0.8596], ["Nb", 0.9924, 0.3323, 0.9334], ["O", 0.5978, 0.2442, 0.8546], ["Nb", 0.6475, 0.2715, 0.7086], ["O", 0.0317, 0.0018, 0.9585], ["O", 0.1292, 0.3077, 0.9614], ["Hf", 0.6487, 0.6477, 0.7105], ["O", 0.4104, 0.9864, 0.8663], ["O", 0.9976, 0.9799, 0.6278], ["O", 0.6487, 0.186, 0.7999], ["O", 0.3774, 0.998, 0.7537], ["Nb", 0.6697, 0.5347, 0.6496], ["Hf", 0.2823, 0.6525, 0.8786], ["O", 0.5461, 0.541, 0.7436], ["O", 0.1579, 0.7999, 0.6285], ["Nb", 0.9496, 0.7031, 0.8771], ["O", 0.1344, 0.8196, 0.7997], ["O", 0.307, 0.7185, 0.7774], ["O", 0.3443, 0.3531, 0.9167], ["O", 0.6783, 0.9882, 0.6792], ["O", 0.3325, 0.7029, 0.9622], ["O", 0.6438, 0.3096, 0.9614], ["Nb", 0.3319, 0.1375, 0.6647], ["O", 0.6787, 0.3926, 0.6299], ["O", 0.8333, 0.2015, 0.9602], ["O", 0.6438, 0.8254, 0.9606], ["O", 0.6435, 0.8098, 0.629], ["O", 0.845, 0.6764, 0.6287], ["Nb", 0.962, 0.6026, 0.7155], ["O", 0.1254, 0.6971, 0.8678], ["O", 0.0256, 0.6894, 0.9165], ["O", 0.6095, 0.4548, 0.6854], ["O", 0.1711, 0.9767, 0.6736], ["Hf", 0.1772, 0.1825, 0.9347], ["O", 0.2554, 0.0628, 0.8473], ["O", 0.0356, 0.5029, 0.9621], ["O", 0.5254, 0.0069, 0.96], ["Hf", 0.2206, 0.8646, 0.839], ["O", 0.9651, 0.1765, 0.73], ["Hf", 0.9651, 0.8101, 0.9396], ["O", 0.4918, 0.1597, 0.6843], ["O", 0.2909, 0.4838, 0.8704], ["O", 0.5129, 0.5056, 0.9646], ["O", 0.3137, 0.292, 0.6697], ["O", 0.5751, 0.5705, 0.8559], ["Nb", 0.0661, 0.3527, 0.7133], ["O", 0.4, 0.9612, 0.8101], ["O", 0.8285, 0.3078, 0.9149], ["O", 0.4987, 0.5051, 0.632], ["Nb", 0.6197, 0.4307, 0.8469], ["O", 0.3322, 0.7996, 0.6758], ["O", 0.434, 0.3235, 0.8675], ["Nb", 0.3666, 0.1306, 0.8789], ["O", 0.5049, 0.6359, 0.8], ["O", 0.1348, 0.805, 0.962], ["Hf", 0.969, 0.8556, 0.6582], ["O", 0.1581, 0.3428, 0.6302], ["O", 0.2226, 0.0676, 0.9059], ["Hf", 0.474, 0.7937, 0.8057], ["O", 0.8861, 0.796, 0.9009], ["O", 0.495, 0.6443, 0.682], ["O", 0.7251, 0.8485, 0.723], ["O", 0.6331, 0.0113, 0.9132], ["O", 0.1442, 0.4987, 0.6732], ["O", 0.5836, 0.9267, 0.7741], ["Nb", 0.9946, 0.3326, 0.645], ["O", 0.9449, 0.2478, 0.6811], ["O", 0.6084, 0.5047, 0.9086], ["O", 0.9301, 0.981, 0.6845]]}, "definitions": "The barrier for holes is the channel's valence edge less the insulator's, and that for electrons is the insulator's conduction edge less the channel's. By our own rule, the glass's valence edge passes over one filled level for every 20 anions, which in oxides usually puts it 0.2 to 0.7 eV under the highest, and with nitrogen can put it further. Its conduction edge passes over up to as many empty levels that are spread over fewer than ten atoms.", "run_times": ["r²SCAN and HSE06 on the channel's crystal (4 atoms): 11 s on 16 vCPUs (Intel Xeon).", "melt, quench and vibrations of the glass with PET-MAD, 6 runs (99 atoms): 2,102 to 2,988 s each on 4 vCPUs (AMD EPYC).", "r²SCAN relaxation of the glass in the DFT code, 6 runs (99 atoms): 211 to 707 s each on 16 vCPUs (AMD EPYC, Intel Xeon).", "levels of the glass in the DFT code, once with HSE06 and twice with dielectric-dependent PBE0, 6 runs (99 atoms): 361 to 695 s each on 16 vCPUs (AMD EPYC, Intel Xeon).", "melt and quench of the insulator on the channel with PET-MAD, 10 runs (276 atoms): 835 to 1,958 s each on 16 vCPUs (AMD EPYC, Intel Xeon).", "r²SCAN relaxation of the stack in the DFT code, 10 runs (366 atoms): 348 to 1,530 s each on 16 vCPUs (AMD EPYC, Intel Xeon)."]}